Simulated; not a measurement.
{"formula": "PtAlCrO6", "space_group": "P4_2nm", "property": "Bader charges", "method": {"name": "r²SCAN, with Bader's analysis of the density", "program": "our DFT code", "known_error": "In our tests on over 100 crystals, our DFT code's and VASP's mean charges of an element differed by 0.01 e in the median, and by about 0.3 e at most, in perchlorates, where our DFT code's match a calculation with all the electrons."}, "notes": ["A Bader charge is not an oxidation state: in a salt it's usually smaller, and in an alloy it also counts how the atoms share the space.", "Our own script averages the atoms' charges, and gives any maximum of the density on a bond between two like atoms of a non-metal or metalloid to those atoms.", "Electrons between the atoms, as in an electride, count as an atom's unless the density has a maximum there.", "The values leave out spin–orbit coupling.", "The remaining notes are on the crystal's structure and ground state.", "Without a U, r²SCAN can turn an insulating oxide or halide with moments into a metal.", "r²SCAN can give a metal moments that are too large, or that the real one lacks, and can choose the wrong order."], "structure": {"cell": {"a": 4.428, "c": 8.872}, "sites": [["Pt", "2a", 0, 0, 0], ["Al", "2a", 0, 0, 0.3329], ["Cr", "2a", 0, 0, 0.6645], ["O", "4c", 0.1883, 0.1883, 0.499], ["O", "4c", 0.1996, 0.1996, 0.173], ["O", "4c", 0.1983, 0.1983, 0.8255]], "relaxed_in": "r²SCAN", "starting_structure": "a calculated one from the Alexandria database"}, "values": {"mean_charges_e": {"Pt": 1.84, "Al": 2.6, "Cr": 2.14, "O": -1.1}, "mean_basin_volumes_Å3": {"Pt": 11.6, "Al": 3.2, "Cr": 6.6, "O": 10.9}}, "ground_state": {"method": "r²SCAN", "program": "our DFT code", "energy_above_hull_meV_per_atom": 21, "magnetic_order": "ferromagnetic"}, "run_times": {"this_property": ["Our DFT code, r²SCAN single point with Bader charges (18 atoms, 512 k-points, spin-polarised): 47 s on 16 vCPUs (AMD EPYC)."]}}